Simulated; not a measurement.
{"formula": "CaMn2O4", "space_group": "Pbcm", "property": "sound speeds, the Debye temperature, and rough estimates of the thermal conductivity", "method": {"name": "Christoffel's equation for sound, starting from the crystal as relaxed in vdW-DF3-opt2", "program": "VASP 6.6.1", "run_in": "vdW-DF3-opt2", "by_quantity": ["Debye temperature, longitudinal speed of sound, transverse speed of sound: vdW-DF3-opt2, from the elastic constants"], "in_general": "The elastic constants, from strained cells in the ground state's own method, give the speeds and the Debye temperature. Cahill's model gives the conductivity of a glass, and Slack's formula a rough one for the crystal, with no scattering calculated and the anharmonicity guessed from Poisson's ratio. In our test on 51 measured crystals, with r²SCAN's elastic constants, Slack's was typically off by a factor of 2.6, either way. The ground state's own program gives the stresses. Our own scripts fit the elastic constants to them, and apply the published formulas."}, "structure": {"cell": {"a": 3.165, "b": 9.871, "c": 9.649}, "sites": [["Ca", "4d", 0.1802, 0.1461, 0.25], ["Mn", "8e", 0.3035, 0.6146, 0.5679], ["O", "4c", 0.0931, 0.25, 0], ["O", "4d", 0.3084, 0.8168, 0.25], ["O", "8e", 0.3053, 0.5275, 0.1079]], "relaxed_in": "vdW-DF3-opt2", "starting_structure": "a measured one from the Crystallography Open Database"}, "values": {"longitudinal_sound_speed_of_a_polycrystal_in_km/s": 6.7, "shear_sound_speed_of_a_polycrystal_in_km/s": 3.88, "Debye_mean_of_the_sound_speeds_in_km/s": 4.28, "highest_sound_speed_in_any_direction_in_km/s": 7.99, "lowest_sound_speed_in_any_direction_in_km/s": 3.51, "acoustic_impedance_of_a_polycrystal_in_MRayl": 31.6, "Debye_temperature_from_the_elastic_constants_in_K": 577, "least_lattice_thermal_conductivity_at_300_K_by_Cahill's_model_in_W/(m_K)": 1.33, "lattice_thermal_conductivity_at_300_K_by_Slack's_formula_in_W/(m_K)": 6.8}, "notes_on_the_results": {"notes": ["Sound, from the elastic constants by VASP's vdW-DF3-opt2: in a polycrystal 6.70 km/s lengthwise and 3.88 in shear, from a bulk modulus of 117 GPa, a shear modulus of 71.1 GPa and a density of 4.71 g/cm³. Its acoustic impedance is 31.6 MRayl.", "The three waves' speeds in km/s are 6.02, 3.77 and 3.68 along a; 6.24, 4.27 and 3.77 along b; 7.99, 4.27 and 3.68 along c. Over all directions they range from 3.51 to 7.99.", "Debye temperature: 577 K, from a mean speed of 4.28 km/s, which is over the single crystal's directions and weights the slowest waves most.", "Cahill's model gives 1.33 W/(m K) at 300 K for the conductivity that its lattice would have as a glass, which is roughly the least that it could have.", "Slack's formula gives 6.8 W/(m K) at 300 K, for 28 atoms in the primitive cell and a Grüneisen parameter of 1.48, which is only guessed from Poisson's ratio, 0.25. No scattering of phonons was calculated."]}, "run_times": {"this_calculation": ["The learned potential PET-OMat, finite-difference Hessian to precondition DFT's relaxation, 7 runs (56 atoms): 17 to 21 s each on 4 vCPUs, summing to 2.2 min.", "VASP, vdW-DF3-opt2 relaxation in a fixed cell for the elastic constants, 7 runs (56 atoms, 45 k-points, spin-polarised): from 60 min (4 steps) to 2.6 h (8 steps) on 32 vCPUs, summing to 12 h.", "Together these used 394 vCPU-hours."]}}